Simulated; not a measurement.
{"formula": "Ba2Zn6Ga3", "space_group": "P-62m", "property": "relaxed structure and formation energy", "method": {"name": "r²SCAN", "program": "dft", "known_error": "On alloys and other crystals with few anions or none in our tests, it missed measured formation enthalpies by 0.05 eV per atom and volumes by 1.5% on average. Its competing phases and elements may have used any of our builds. Put on one zero, their energies agreed within 0.13 meV per atom in nine of ten, but about one magnetic run in fifty ended in another state."}, "notes": ["A learned potential took the relaxation's first steps, and DFT finished it. No distortion of lower symmetry was looked for, except any that an order of spins or orbitals brings, so the crystal may be unstable against one.", "The hull is built from a list of measured and predicted phases of these elements, in the same method. Most of those were relaxed by a learned potential and then loosely by DFT, which in a few left the potential's cell as it was.", "The states at the Fermi level are averaged over about 0.1 eV.", "A label such as Zn1 counts that element's sites, in the structure's order.", "The formation energy is relative to bcc Ba, hcp Zn and α-Ga.", "Our list of phases has no other structure of this formula, so none was compared."], "values": {"formation_energy_eV_per_atom": -0.263, "energy_above_hull_meV_per_atom": 102, "cohesive_energy_eV_per_atom": 2.21, "band_gap_eV": 0.0, "states_at_fermi_level_per_eV_per_atom": 0.45, "unenhanced_sommerfeld_coefficient_mJ_per_K2_per_mol_of_atoms": 1.06, "density_g_per_cm3": 6.03, "volume_Å3_per_atom": 21.93, "magnetic_order": "none", "dimensions_of_bonding": 3, "is_polar": false, "nearest_neighbours_Å": {"Zn–Zn": 2.52, "Zn–Ga": 2.54, "Ba–Ga": 3.38}, "neighbours": {"Ba": "6 Ga at 3.38 Å and 9 Zn (3 at 3.48 and 6 at 3.59 Å)", "Zn1": "6 Zn (2 at 2.52 and 4 at 2.95 Å), 2 Ga at 2.54 Å and 2 Ba at 3.48 Å", "Zn2": "3 Ga (2 at 2.62 and 1 at 2.91 Å), 4 Zn at 2.95 Å and 4 Ba at 3.59 Å", "Ga": "5 Zn (2 at 2.54, 2 at 2.62 and 1 at 2.91 Å) and 4 Ba at 3.38 Å"}, "lowest_mixture_of_other_formulas": [{"formula": "BaZn13", "space_group": "Fm-3c", "share_of_atoms": 0.557, "formation_energy_eV_per_atom": -0.216, "structure_is_from": "the Materials Project"}, {"formula": "BaGa2", "space_group": "P6/mmm", "share_of_atoms": 0.409, "formation_energy_eV_per_atom": -0.577, "structure_is_from": "the Materials Project"}, {"formula": "BaZn5", "space_group": "Cmcm", "share_of_atoms": 0.034, "formation_energy_eV_per_atom": -0.26, "structure_is_from": "the Materials Project"}], "energy_above_that_mixture_meV_per_atom": 102}, "structure": {"cell": {"a": 8.075, "c": 4.272}, "sites": [["Ba", "2c", "1/3", "2/3", 0], ["Zn", "3f", 0.1803, 0, 0], ["Zn", "3g", 0.711, 0, 0.5], ["Ga", "3g", 0.3504, 0, 0.5]], "relaxed_in": "r²SCAN", "before_relaxation": {"source": "a calculated one from the Alexandria database", "space_group": "P-62m", "cell": {"a": 8.125, "c": 4.36}, "sites": [["Ba", "2c", "1/3", "2/3", 0], ["Zn", "3f", 0.1827, 0, 0], ["Zn", "3g", 0.708, 0, 0.5], ["Ga", "3g", 0.3539, 0, 0.5]]}}, "notes_on_the_results": {"notes": ["No lower state came from starting with parallel spins."]}, "run_times": {"relaxation_and_ground_state": ["The learned potential PET-MAD, first guess at the structure, which DFT may not use (11 atoms): 22 s on 4 vCPUs (AMD EPYC).", "r²SCAN single point, 5 runs (11 atoms): from 16 s (200 k-points, light settings) to 28 s (432 k-points) on 4 vCPUs (AMD EPYC), summing to 1.9 min.", "r²SCAN relaxation, 2 runs (11 atoms): 9 s (225 k-points, 4 steps) and 18 s (432 k-points, 5 steps) on 16 vCPUs (AMD EPYC).", "r²SCAN single point with band energies (11 atoms, 225 k-points, bands at 98 k-points): 8 s on 16 vCPUs (AMD EPYC).", "Together these used 18 vCPU-minutes."]}}